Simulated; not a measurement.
{"formula": "Ba2HoUO6", "space_group": "I4/m", "property": "band gap", "method": {"name": "HSE06, without phonons or spin–orbit coupling", "program": "our DFT code", "known_error": "We have no test on such magnets, and in our tests on four magnetic dioxides of actinides HSE06 missed the measured gap by 0.3 eV on average."}, "notes": ["Whether the gap is direct is judged in the zone of the magnetic cell, which is twice as large as the crystal's primitive cell and folds its bands.", "Real 4f levels can lie within the gap, and absorb light below it.", "Spin–orbit coupling, which is left out, splits a partly filled f shell, and may change this gap markedly.", "The remaining notes are on the crystal's structure and ground state.", "Ho is calculated as trivalent, with its 4f electrons held in the core, so their moment and levels are left out. Its PAW file is pslibrary's, regenerated with an added f projector that was set by agreement with VASP.", "The ground state's moments on uranium are the spins alone, without the orbital moments that spin–orbit coupling brings. The real moments on uranium, and their order, may be quite different, or they may vanish.", "The ground state's band edges weren't searched for again with spin–orbit coupling, so its gap with that may be too wide. VASP's runs for spin–orbit coupling didn't start from the ground state's filling of the orbitals, and with a U they may have ended in others.", "The ground state's values with spin–orbit coupling are our DFT code's without it, plus the changes that VASP finds in r²SCAN+U, since our DFT code can't add it with our PAW files that hold 4f electrons in the core.", "r²SCAN+U can choose the wrong magnetic order, or give one to a crystal that really has none."], "caution": "The crystal's structure or ground state is in some doubt; see the notes after the results.", "values": {"band_gap_eV": 4.03, "gap_type": "direct", "least_direct_gap_eV": 4.03, "band_gap_with_spin_orbit_eV": null, "sizes_of_the_largest_moments_within_atomic_spheres_μB": {"U": 0.88}}, "structure": {"cell": {"a": 6.105, "c": 8.788}, "sites": [["Ba", "4d", 0, 0.5, 0.25], ["Ho", "2a", 0, 0, 0], ["U", "2b", 0, 0, 0.5], ["O", "4e", 0, 0, 0.2547], ["O", "8h", 0.2051, 0.3052, 0]], "relaxed_in": "r²SCAN+U (U = 1 eV on uranium)", "starting_structure": "a calculated one from the Alexandria database"}, "ground_state": {"method": "r²SCAN+U", "program": "our DFT code", "energy_above_hull_meV_per_atom": 0, "band_gap_eV": 2.82, "band_gap_with_spin_orbit_eV": 2.56, "magnetic_order_without_4f_moments": "antiferromagnetic", "kind_of_order_is_decided_in_this_method": false}, "notes_on_the_results": {"notes": ["HSE06 with spin–orbit coupling isn't set up here for magnets. The change that the coupling makes in VASP's r²SCAN+U would leave a gap of 3.77 eV, but what it does to this partly filled shell there needn't hold in HSE06.", "The remaining notes are on the crystal's structure and ground state.", "The magnetic order is undecided, since the lowest states are too close to rank with confidence.", "The gap depends on the order: in r²SCAN+U and on the same k-points, another state, with a net moment of 1.0 μB per formula unit, has a gap that is 0.07 eV narrower."]}, "run_times": {"this_property": ["Our DFT code, HSE06 single point with band energies, 2 runs (20 atoms, 24 k-points, bands at 4 k-points, spin-polarised): 7.2 to 8.9 min each on 16 vCPUs (Intel Xeon).", "Our DFT code, PBEsol+U single point, 2 runs (20 atoms, 12 k-points, spin-polarised): 11 to 35 s each on 4 vCPUs (Intel Xeon).", "Our DFT code, PBEsol+U search for the lowest filling of the orbitals (20 atoms, 12 k-points, spin-polarised, light settings): 25 s on 4 vCPUs (Intel Xeon).", "Together these used 4.4 vCPU-hours."]}}